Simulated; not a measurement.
{"formula": "Ti8Zn", "space_group": "I4/mmm", "property": "magnetic moments under pressure", "method": {"name": "r²SCAN, from cells of slightly less and more volume with the shape and atoms relaxed, at 0 K", "program": "dft", "known_error": "In our tests of r²SCAN on three strongly magnetic metals, the net moment's fall with pressure was within 12% of the measured one in two of them, but three times too small in YFe₂, and in 29 crystals whose d ln m/d ln V was 1 or more, another meta-GGA found no magnetic order in half, and typically differed by a factor of two in the rest."}, "caution": "Some of these results are doubtful; see the notes after them.", "values": {"log_moment_slope_with_log_volume": 7.36, "hydrostatic_bulk_modulus_GPa": 99.3}, "structure": {"cell": {"a": 8.702, "c": 4.034}, "sites": [["Ti", "8h", 0.3337, 0.3337, 0], ["Ti", "8i", 0.3355, 0, 0], ["Zn", "2a", 0, 0, 0]], "relaxed_in": "r²SCAN", "starting_structure": "a calculated one from the Alexandria database"}, "ground_state": {"method": "r²SCAN", "program": "dft", "energy_above_hull_meV_per_atom": 53, "magnetic_order": "antiferromagnetic"}, "notes_on_the_results": {"notes": ["With 2% less and more volume (steps of 0.02 in ln V), and the shape and atoms relaxed, in the same magnetic order, the pressure changes by +2.05 and −1.92 GPa, which is a bulk modulus of 99.3 GPa. Each 1% of volume changes a by 0.22% and c by 0.56%.", "The integral of the spin density's size, which is 0.40 μB per atom, changes by −15.86% when squeezed and by +13.57% when stretched, so d ln m/d ln V is 7.36.", "Its elastic constants didn't settle whether the structure is mechanically stable, and these results are for it with its symmetry kept.", "The remaining notes are on the crystal's structure and ground state.", "DFT often gives a metal weak moments that the real one lacks, so this one's may not be real."]}, "run_times": {"this_property": ["r²SCAN relaxation in a fixed cell, 6 runs (9 atoms, 576 k-points, spin-polarised): from 30 s (2 steps) to 97 s (3 steps) on 16 vCPUs, summing to 5.4 min."]}}